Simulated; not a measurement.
{"material": "amorphous Ho₀.₉Zr₀.₁O₁.₁₃N₀.₂₈ on GaN", "family": "amorphous insulators on GaN and silicon carbide", "design": {"channel": "GaN", "host": "Ho", "guest": "Zr", "share": 0.1, "nitrogen": 0.2}, "what": "one periodic stack of amorphous Ho₀.₉Zr₀.₁O₁.₁₃N₀.₂₈ and GaN(0001), with two interfaces", "formula": "Ga120Ho40Zr4H18N134O56", "method": "Quenched from the melt with the learned potential PET-MAD, and partly relaxed in r²SCAN (our DFT code) with the channel's inner planes held. The barriers use this stack's line-up, HSE06 edges for the channel, and dielectric-dependent PBE0 edges for the vibrating glass. The channel is two mirrored halves, whose backs are capped with hydrogen and face each other across a gap.", "check_against_measurements": {"summary": "Barriers for holes were compared with 18 photoemission values from three groups, mostly of simple oxides on GaN. A change of insulator within one group's values was 0.63 eV off, against 1.03 eV for predicting no change, but among the metal oxides alone it was hardly better than predicting no change. Barriers for electrons failed the same check (1.6 eV off, no better than no change), and oxynitrides, the interface's own dipole and the other properties are unchecked.", "properties": {"barrier for holes": {"bar": "missed, with an error in a change of 0.63 eV, where 0.5 was allowed and predicting no change gives 1.03", "least_change_taken_as_resolved": "0.65 eV"}}, "failed": {"barrier for electrons": "an error in a change of 1.63 eV, against a bar of 0.50 and 1.60 for predicting no change"}}, "known_limit": "Against 12 measured cases on GaN and SiC, ten of this method's conduction edges were within about 0.8 eV, as often high as low. MgO's was about 3 eV too low, and that of an oxide of Al and Ti 1.5 eV too high. So a change in the barrier for electrons between insulators was no better than predicting none. Where our DFT code holds a lanthanide's 4f shell in the core, it uses pslibrary's PAW files with an added f projector. That projector was set by agreement with VASP, so a repeat in VASP isn't wholly independent.", "caveats": ["The learned potential treated Ho as Y. DFT has Ho with its 4f shell in the core, so the edges leave out any 4f levels.", "By our own rule, a cell is partly crystallised if its cations' strongest Bragg peak is over half a perfect crystal's. Glassy ones have 0.15 to 0.4 of it, and some lie between.", "The hybrid's gaps of these glasses can miss those of real films by about 2 eV either way. Silica's is 9.9 eV against a measured 8.9 (Afanas'ev and Stesmans, 2000), and MgO's barriers on GaN are 2.3 eV for holes and 0.1 for electrons, against a measured 1.2 and 2.8 (Supardan and colleagues, 2019)."], "quench_ps": 13.8, "partly_crystallised": false, "strongest_bragg_peak_of_the_cations": 0.305, "barriers_ev": {"electrons": 1.382, "holes": -0.506}, "r2scan_gap_at_one_k_point_ev": 1.037, "largest_force_left_ev_angstrom": 0.67, "structure_from_learned_potential": {"lattice_angstrom": [[9.567, 5.524, 0.0], [-9.567, 5.524, 0.0], [0.0, 0.0, 48.199]], "sites_fractional": [["Ga", 0.998, 0.4999, 0.575], ["Ga", 0.1586, 0.8358, 0.5851], ["Ga", 0.9964, 0.9991, 0.5841], ["Ga", 0.1649, 0.3324, 0.5828], ["Ga", 0.326, 0.6583, 0.5825], ["Ga", 0.3306, 0.1678, 0.5736], ["Ga", 0.4976, 0.5064, 0.5831], ["Ga", 0.664, 0.8336, 0.5835], ["Ga", 0.4866, 0.9913, 0.5858], ["Ga", 0.6619, 0.3285, 0.5817], ["Ga", 0.8277, 0.664, 0.5838], ["Ga", 0.8281, 0.1636, 0.5803], ["N", 0.1631, 0.6715, 0.5693], ["N", 0.3252, 0.9966, 0.5688], ["N", 0.1611, 0.1643, 0.5683], ["N", 0.3289, 0.4958, 0.5682], ["N", 0.4934, 0.8293, 0.5702], ["N", 0.4986, 0.3371, 0.5688], ["N", 0.6655, 0.6681, 0.5691], ["N", 0.8319, 0.9982, 0.5689], ["N", 0.6562, 0.1591, 0.5691], ["N", 0.8283, 0.4971, 0.5688], ["N", 0.9942, 0.8314, 0.5699], ["N", 0.999, 0.3331, 0.5682], ["Ga", 0.1685, 0.6697, 0.5279], ["Ga", 0.3329, 0.9972, 0.5278], ["Ga", 0.1635, 0.1659, 0.5274], ["Ga", 0.3333, 0.4997, 0.5282], ["Ga", 0.5, 0.8333, 0.5293], ["Ga", 0.5017, 0.3362, 0.5274], ["Ga", 0.6668, 0.6676, 0.5287], ["Ga", 0.8329, 0.9985, 0.5285], ["Ga", 0.6644, 0.1647, 0.5286], ["Ga", 0.8315, 0.5004, 0.5276], ["Ga", 0.9995, 0.8332, 0.5292], ["Ga", 0.0001, 0.3319, 0.5273], ["N", 0.0, 0.5, 0.515], ["N", 0.1667, 0.8333, 0.515], ["N", 0.0, 0.0, 0.515], ["N", 0.1667, 0.3333, 0.515], ["N", 0.3333, 0.6667, 0.515], ["N", 0.3333, 0.1667, 0.515], ["N", 0.5, 0.5, 0.515], ["N", 0.6667, 0.8333, 0.515], ["N", 0.5, 0.0, 0.515], ["N", 0.6667, 0.3333, 0.515], ["N", 0.8333, 0.6667, 0.515], ["N", 0.8333, 0.1667, 0.515], ["Ga", 0.0, 0.5, 0.4744], ["Ga", 0.1667, 0.8333, 0.4744], ["Ga", 0.0, 0.0, 0.4744], ["Ga", 0.1667, 0.3333, 0.4744], ["Ga", 0.3333, 0.6667, 0.4744], ["Ga", 0.3333, 0.1667, 0.4744], ["Ga", 0.5, 0.5, 0.4744], ["Ga", 0.6667, 0.8333, 0.4744], ["Ga", 0.5, 0.0, 0.4744], ["Ga", 0.6667, 0.3333, 0.4744], ["Ga", 0.8333, 0.6667, 0.4744], ["Ga", 0.8333, 0.1667, 0.4744], ["N", 0.1667, 0.6667, 0.4611], ["N", 0.3333, 1.0, 0.4611], ["N", 0.1667, 0.1667, 0.4611], ["N", 0.3333, 0.5, 0.4611], ["N", 0.5, 0.8333, 0.4611], ["N", 0.5, 0.3333, 0.4611], ["N", 0.6667, 0.6667, 0.4611], ["N", 0.8333, 1.0, 0.4611], ["N", 0.6667, 0.1667, 0.4611], ["N", 0.8333, 0.5, 0.4611], ["N", 0.0, 0.8333, 0.4611], ["N", 1.0, 0.3333, 0.4611], ["Ga", 0.1667, 0.6667, 0.4205], ["Ga", 0.3333, 1.0, 0.4205], ["Ga", 0.1667, 0.1667, 0.4205], ["Ga", 0.3333, 0.5, 0.4205], ["Ga", 0.5, 0.8333, 0.4205], ["Ga", 0.5, 0.3333, 0.4205], ["Ga", 0.6667, 0.6667, 0.4205], ["Ga", 0.8333, 1.0, 0.4205], ["Ga", 0.6667, 0.1667, 0.4205], ["Ga", 0.8333, 0.5, 0.4205], ["Ga", 0.0, 0.8333, 0.4205], ["Ga", 1.0, 0.3333, 0.4205], ["N", 0.0, 0.5, 0.4072], ["N", 0.1667, 0.8333, 0.4072], ["N", 0.0, 0.0, 0.4072], ["N", 0.1667, 0.3333, 0.4072], ["N", 0.3333, 0.6667, 0.4072], ["N", 0.3333, 0.1667, 0.4072], ["N", 0.5, 0.5, 0.4072], ["N", 0.6667, 0.8333, 0.4072], ["N", 0.5, 0.0, 0.4072], ["N", 0.6667, 0.3333, 0.4072], ["N", 0.8333, 0.6667, 0.4072], ["N", 0.8333, 0.1667, 0.4072], ["Ga", 0.0, 0.5, 0.3666], ["Ga", 0.1667, 0.8333, 0.3666], ["Ga", 0.0, 0.0, 0.3666], ["Ga", 0.1667, 0.3333, 0.3666], ["Ga", 0.3333, 0.6667, 0.3666], ["Ga", 0.3333, 0.1667, 0.3666], ["Ga", 0.5, 0.5, 0.3666], ["Ga", 0.6667, 0.8333, 0.3666], ["Ga", 0.5, 0.0, 0.3666], ["Ga", 0.6667, 0.3333, 0.3666], ["Ga", 0.8333, 0.6667, 0.3666], ["Ga", 0.8333, 0.1667, 0.3666], ["N", 0.1667, 0.6667, 0.3533], ["N", 0.3333, 1.0, 0.3533], ["N", 0.1667, 0.1667, 0.3533], ["N", 0.3333, 0.5, 0.3533], ["N", 0.5, 0.8333, 0.3533], ["N", 0.5, 0.3333, 0.3533], ["N", 0.6667, 0.6667, 0.3533], ["N", 0.8333, 1.0, 0.3533], ["N", 0.6667, 0.1667, 0.3533], ["N", 0.8333, 0.5, 0.3533], ["N", 0.0, 0.8333, 0.3533], ["N", 1.0, 0.3333, 0.3533], ["H", 0.3333, 1.0, 0.3321], ["H", 0.1667, 0.1667, 0.3321], ["H", 0.3333, 0.5, 0.3321], ["H", 0.5, 0.8333, 0.3321], ["H", 0.6667, 0.6667, 0.3321], ["H", 0.6667, 0.1667, 0.3321], ["H", 0.8333, 0.5, 0.3321], ["H", 0.0, 0.8333, 0.3321], ["H", 1.0, 0.3333, 0.3321], ["Ga", 0.0214, 0.5034, 0.9992], ["Ga", 0.1591, 0.8274, 0.9968], ["Ga", 0.0094, 0.0088, 0.0007], ["Ga", 0.1717, 0.3354, 0.0065], ["Ga", 0.3522, 0.6929, 0.9989], ["Ga", 0.3457, 0.1651, 0.9992], ["Ga", 0.5022, 0.5001, 0.9974], ["Ga", 0.6806, 0.8362, 0.9986], ["Ga", 0.4871, 0.9754, 0.0006], ["Ga", 0.6693, 0.3344, 0.9975], ["Ga", 0.8392, 0.6723, 0.0081], ["Ga", 0.8228, 0.1608, 0.9982], ["N", 0.1764, 0.6723, 0.0136], ["N", 0.328, 0.9915, 0.013], ["N", 0.1809, 0.1728, 0.0139], ["N", 0.3375, 0.5096, 0.0111], ["N", 0.5204, 0.8343, 0.0165], ["N", 0.5056, 0.3372, 0.0126], ["N", 0.667, 0.663, 0.0135], ["N", 0.8412, 0.0061, 0.0132], ["N", 0.6572, 0.1618, 0.0117], ["N", 0.845, 0.5028, 0.0113], ["N", 0.0034, 0.841, 0.0149], ["N", 0.9977, 0.3271, 0.0124], ["Ga", 0.1685, 0.6684, 0.0535], ["Ga", 0.3324, 0.9985, 0.0534], ["Ga", 0.1688, 0.166, 0.0546], ["Ga", 0.3361, 0.504, 0.0536], ["Ga", 0.5025, 0.8337, 0.0552], ["Ga", 0.5007, 0.3337, 0.0531], ["Ga", 0.6645, 0.6669, 0.0544], ["Ga", 0.8334, 0.0004, 0.0534], ["Ga", 0.6645, 0.1653, 0.0529], ["Ga", 0.8343, 0.498, 0.0539], ["Ga", 0.0032, 0.8363, 0.0551], ["Ga", 0.9976, 0.3318, 0.0541], ["N", 0.0, 0.5, 0.0672], ["N", 0.1667, 0.8333, 0.0672], ["N", 0.0, 0.0, 0.0672], ["N", 0.1667, 0.3333, 0.0672], ["N", 0.3333, 0.6667, 0.0672], ["N", 0.3333, 0.1667, 0.0672], ["N", 0.5, 0.5, 0.0672], ["N", 0.6667, 0.8333, 0.0672], ["N", 0.5, 0.0, 0.0672], ["N", 0.6667, 0.3333, 0.0672], ["N", 0.8333, 0.6667, 0.0672], ["N", 0.8333, 0.1667, 0.0672], ["Ga", 0.0, 0.5, 0.1078], ["Ga", 0.1667, 0.8333, 0.1078], ["Ga", 0.0, 0.0, 0.1078], ["Ga", 0.1667, 0.3333, 0.1078], ["Ga", 0.3333, 0.6667, 0.1078], ["Ga", 0.3333, 0.1667, 0.1078], ["Ga", 0.5, 0.5, 0.1078], ["Ga", 0.6667, 0.8333, 0.1078], ["Ga", 0.5, 0.0, 0.1078], ["Ga", 0.6667, 0.3333, 0.1078], ["Ga", 0.8333, 0.6667, 0.1078], ["Ga", 0.8333, 0.1667, 0.1078], ["N", 0.1667, 0.6667, 0.1211], ["N", 0.3333, 1.0, 0.1211], ["N", 0.1667, 0.1667, 0.1211], ["N", 0.3333, 0.5, 0.1211], ["N", 0.5, 0.8333, 0.1211], ["N", 0.5, 0.3333, 0.1211], ["N", 0.6667, 0.6667, 0.1211], ["N", 0.8333, 1.0, 0.1211], ["N", 0.6667, 0.1667, 0.1211], ["N", 0.8333, 0.5, 0.1211], ["N", 0.0, 0.8333, 0.1211], ["N", 1.0, 0.3333, 0.1211], ["Ga", 0.1667, 0.6667, 0.1617], ["Ga", 0.3333, 1.0, 0.1617], ["Ga", 0.1667, 0.1667, 0.1617], ["Ga", 0.3333, 0.5, 0.1617], ["Ga", 0.5, 0.8333, 0.1617], ["Ga", 0.5, 0.3333, 0.1617], ["Ga", 0.6667, 0.6667, 0.1617], ["Ga", 0.8333, 1.0, 0.1617], ["Ga", 0.6667, 0.1667, 0.1617], ["Ga", 0.8333, 0.5, 0.1617], ["Ga", 0.0, 0.8333, 0.1617], ["Ga", 1.0, 0.3333, 0.1617], ["N", 0.0, 0.5, 0.1749], ["N", 0.1667, 0.8333, 0.1749], ["N", 0.0, 0.0, 0.1749], ["N", 0.1667, 0.3333, 0.1749], ["N", 0.3333, 0.6667, 0.1749], ["N", 0.3333, 0.1667, 0.1749], ["N", 0.5, 0.5, 0.1749], ["N", 0.6667, 0.8333, 0.1749], ["N", 0.5, 0.0, 0.1749], ["N", 0.6667, 0.3333, 0.1749], ["N", 0.8333, 0.6667, 0.1749], ["N", 0.8333, 0.1667, 0.1749], ["Ga", 0.0, 0.5, 0.2155], ["Ga", 0.1667, 0.8333, 0.2155], ["Ga", 0.0, 0.0, 0.2155], ["Ga", 0.1667, 0.3333, 0.2155], ["Ga", 0.3333, 0.6667, 0.2155], ["Ga", 0.3333, 0.1667, 0.2155], ["Ga", 0.5, 0.5, 0.2155], ["Ga", 0.6667, 0.8333, 0.2155], ["Ga", 0.5, 0.0, 0.2155], ["Ga", 0.6667, 0.3333, 0.2155], ["Ga", 0.8333, 0.6667, 0.2155], ["Ga", 0.8333, 0.1667, 0.2155], ["N", 0.1667, 0.6667, 0.2288], ["N", 0.3333, 1.0, 0.2288], ["N", 0.1667, 0.1667, 0.2288], ["N", 0.3333, 0.5, 0.2288], ["N", 0.5, 0.8333, 0.2288], ["N", 0.5, 0.3333, 0.2288], ["N", 0.6667, 0.6667, 0.2288], ["N", 0.8333, 1.0, 0.2288], ["N", 0.6667, 0.1667, 0.2288], ["N", 0.8333, 0.5, 0.2288], ["N", 0.0, 0.8333, 0.2288], ["N", 1.0, 0.3333, 0.2288], ["H", 0.3333, 1.0, 0.25], ["H", 0.1667, 0.1667, 0.25], ["H", 0.3333, 0.5, 0.25], ["H", 0.5, 0.8333, 0.25], ["H", 0.6667, 0.6667, 0.25], ["H", 0.6667, 0.1667, 0.25], ["H", 0.8333, 0.5, 0.25], ["H", 0.0, 0.8333, 0.25], ["H", 1.0, 0.3333, 0.25], ["O", 0.9899, 0.9396, 0.9057], ["Ho", 0.4209, 0.0107, 0.8754], ["Ho", 0.5034, 0.3329, 0.9326], ["O", 0.4416, 0.6708, 0.751], ["Ho", 0.8929, 0.5736, 0.9493], ["O", 0.2497, 0.5957, 0.904], ["O", 0.4906, 0.497, 0.9595], ["Ho", 0.1712, 0.8723, 0.8235], ["O", 0.2745, 0.6098, 0.6187], ["O", 0.689, 0.8165, 0.8024], ["O", 0.0493, 0.2238, 0.7974], ["O", 0.3088, 0.8168, 0.8521], ["Ho", 0.8862, 0.0117, 0.8092], ["O", 0.9143, 0.4126, 0.8599], ["Ho", 0.5066, 0.5104, 0.8586], ["N", 0.9458, 0.7996, 0.7197], ["O", 0.4343, 0.6074, 0.8262], ["Ho", 0.9285, 0.288, 0.7674], ["Zr", 0.7284, 0.9221, 0.8745], ["O", 0.6515, 0.3251, 0.6197], ["O", 0.7745, 0.1294, 0.9608], ["O", 0.6913, 0.3713, 0.9599], ["Ho", 0.8546, 0.3294, 0.8991], ["Ho", 0.8871, 0.0418, 0.9375], ["O", 0.1676, 0.9941, 0.6814], ["N", 0.2408, 0.8086, 0.7401], ["Ho", 0.3117, 0.4585, 0.6485], ["Ho", 0.6274, 0.4675, 0.6468], ["O", 0.5342, 0.2122, 0.7423], ["O", 0.0453, 0.9577, 0.8005], ["O", 0.3138, 0.8268, 0.7961], ["Ho", 0.5621, 0.0267, 0.9385], ["Zr", 0.1633, 0.6633, 0.7747], ["O", 0.4693, 0.476, 0.904], ["O", 0.9126, 0.0244, 0.8535], ["N", 0.4498, 0.7211, 0.6709], ["Ho", 0.1317, 0.1192, 0.8726], ["O", 0.1335, 0.4723, 0.761], ["O", 0.7457, 0.4346, 0.6895], ["O", 0.8781, 0.3091, 0.7266], ["O", 0.1505, 0.8449, 0.624], ["Ho", 0.2258, 0.7121, 0.9388], ["O", 0.3674, 0.1068, 0.7928], ["O", 0.9856, 0.2336, 0.9085], ["O", 0.9704, 0.5716, 0.9077], ["N", 0.3967, 0.3098, 0.6611], ["O", 0.4915, 0.1235, 0.6777], ["Ho", 0.3892, 0.7565, 0.7134], ["Ho", 0.1822, 0.0031, 0.9371], ["O", 0.8084, 0.2098, 0.6727], ["Ho", 0.9636, 0.4284, 0.6882], ["N", 0.68, 0.7248, 0.877], ["Ho", 0.5655, 0.5871, 0.7924], ["Ho", 0.4832, 0.8296, 0.8207], ["Zr", 0.6533, 0.81, 0.6605], ["O", 0.3781, 0.1529, 0.9616], ["O", 0.2656, 0.1986, 0.9119], ["Ho", 0.9622, 0.8245, 0.6471], ["Ho", 0.9744, 0.1712, 0.6471], ["O", 0.0534, 0.5109, 0.9616], ["Ho", 0.8862, 0.7256, 0.8884], ["Ho", 0.7169, 0.5878, 0.7128], ["N", 0.2047, 0.195, 0.7337], ["Ho", 0.307, 0.4386, 0.7419], ["N", 0.1289, 0.6781, 0.6814], ["Ho", 0.9237, 0.7959, 0.766], ["Ho", 0.2977, 0.7719, 0.6446], ["O", 0.11, 0.3576, 0.6752], ["Ho", 0.2143, 0.4201, 0.8188], ["Ho", 0.2351, 0.3914, 0.9057], ["O", 0.5954, 0.9681, 0.8556], ["O", 0.6006, 0.9899, 0.7863], ["Ho", 0.9991, 0.0307, 0.7131], ["O", 0.5019, 0.5258, 0.6206], ["N", 0.5645, 0.9556, 0.726], ["O", 0.6086, 0.1964, 0.9062], ["O", 0.352, 0.3894, 0.7837], ["N", 0.6331, 0.4674, 0.8195], ["O", 0.8649, 0.9692, 0.6742], ["Ho", 0.5791, 0.2892, 0.7887], ["O", 0.3374, 0.928, 0.916], ["O", 0.8262, 0.6497, 0.6216], ["Ho", 0.6036, 0.6802, 0.9281], ["O", 0.675, 0.9396, 0.914], ["O", 0.7567, 0.62, 0.9249], ["N", 0.2458, 0.3549, 0.8609], ["O", 0.0049, 0.7118, 0.8521], ["Ho", 0.652, 0.1535, 0.6404], ["Ho", 0.6556, 0.8722, 0.7564], ["N", 0.0027, 0.6765, 0.7885], ["N", 0.0882, 0.789, 0.9601], ["O", 0.2591, 0.0408, 0.856], ["O", 0.8322, 0.1757, 0.6176], ["O", 0.01, 0.0053, 0.6224], ["N", 0.4123, 0.8364, 0.9675], ["O", 0.89, 0.0018, 0.7557], ["O", 0.158, 0.3067, 0.6199], ["O", 0.4867, 0.4569, 0.7193], ["O", 0.125, 0.5533, 0.82], ["Ho", 0.1312, 0.6107, 0.867], ["O", 0.708, 0.6612, 0.7566], ["Ho", 0.6619, 0.1745, 0.7092], ["Ho", 0.326, 0.0947, 0.6467], ["Ho", 0.3975, 0.2425, 0.7058], ["O", 0.0487, 0.0543, 0.964], ["O", 0.7234, 0.8328, 0.962], ["Zr", 0.1308, 0.822, 0.7067], ["Ho", 0.4305, 0.9895, 0.7614], ["Ho", 0.8787, 0.5113, 0.822], ["N", 0.4492, 0.9858, 0.6241], ["Ho", 0.2066, 0.1571, 0.7788], ["O", 0.6757, 0.8498, 0.6215], ["O", 0.7139, 0.6737, 0.6716], ["O", 0.792, 0.3291, 0.7929]]}, "structure_after_r2scan": {"lattice_angstrom": [[9.567, 5.524, 0.0], [-9.567, 5.524, 0.0], [0.0, 0.0, 48.199]], "sites_fractional": [["Ga", 0.9982, 0.5009, 0.5759], ["Ga", 0.1592, 0.8373, 0.5858], ["Ga", 0.9955, 0.9998, 0.5848], ["Ga", 0.1634, 0.3323, 0.5829], ["Ga", 0.3267, 0.6603, 0.5835], ["Ga", 0.331, 0.1679, 0.5747], ["Ga", 0.497, 0.5067, 0.5834], ["Ga", 0.664, 0.8343, 0.5843], ["Ga", 0.4861, 0.9923, 0.5863], ["Ga", 0.6624, 0.3306, 0.582], ["Ga", 0.8282, 0.6657, 0.5845], ["Ga", 0.827, 0.1641, 0.5811], ["N", 0.1636, 0.6722, 0.5697], ["N", 0.3248, 0.9969, 0.5687], ["N", 0.1613, 0.1647, 0.5687], ["N", 0.3281, 0.4972, 0.5685], ["N", 0.4941, 0.83, 0.5704], ["N", 0.4984, 0.3378, 0.5689], ["N", 0.6655, 0.6688, 0.5694], ["N", 0.8316, 0.9994, 0.5692], ["N", 0.6567, 0.1613, 0.5692], ["N", 0.8293, 0.4992, 0.569], ["N", 0.9945, 0.8328, 0.5702], ["N", 0.9973, 0.3332, 0.5683], ["Ga", 0.1686, 0.6698, 0.5284], ["Ga", 0.3327, 0.9973, 0.5282], ["Ga", 0.1635, 0.1658, 0.5279], ["Ga", 0.3331, 0.5, 0.5286], ["Ga", 0.5, 0.8333, 0.5297], ["Ga", 0.5014, 0.3361, 0.5279], ["Ga", 0.667, 0.668, 0.5292], ["Ga", 0.8329, 0.9987, 0.529], ["Ga", 0.6644, 0.1649, 0.529], ["Ga", 0.8316, 0.5007, 0.528], ["Ga", 0.9994, 0.8335, 0.5297], ["Ga", 0.9998, 0.332, 0.5277], ["N", 0.0, 0.5, 0.515], ["N", 0.1667, 0.8333, 0.515], ["N", 0.0, 0.0, 0.515], ["N", 0.1667, 0.3333, 0.515], ["N", 0.3333, 0.6667, 0.515], ["N", 0.3333, 0.1667, 0.515], ["N", 0.5, 0.5, 0.515], ["N", 0.6667, 0.8333, 0.515], ["N", 0.5, 0.0, 0.515], ["N", 0.6667, 0.3333, 0.515], ["N", 0.8333, 0.6667, 0.515], ["N", 0.8333, 0.1667, 0.515], ["Ga", 0.0, 0.5, 0.4744], ["Ga", 0.1667, 0.8333, 0.4744], ["Ga", 0.0, 0.0, 0.4744], ["Ga", 0.1667, 0.3333, 0.4744], ["Ga", 0.3333, 0.6667, 0.4744], ["Ga", 0.3333, 0.1667, 0.4744], ["Ga", 0.5, 0.5, 0.4744], ["Ga", 0.6667, 0.8333, 0.4744], ["Ga", 0.5, 0.0, 0.4744], ["Ga", 0.6667, 0.3333, 0.4744], ["Ga", 0.8333, 0.6667, 0.4744], ["Ga", 0.8333, 0.1667, 0.4744], ["N", 0.1667, 0.6667, 0.4611], ["N", 0.3333, 1.0, 0.4611], ["N", 0.1667, 0.1667, 0.4611], ["N", 0.3333, 0.5, 0.4611], ["N", 0.5, 0.8333, 0.4611], ["N", 0.5, 0.3333, 0.4611], ["N", 0.6667, 0.6667, 0.4611], ["N", 0.8333, 1.0, 0.4611], ["N", 0.6667, 0.1667, 0.4611], ["N", 0.8333, 0.5, 0.4611], ["N", 0.0, 0.8333, 0.4611], ["N", 1.0, 0.3333, 0.4611], ["Ga", 0.1667, 0.6667, 0.4205], ["Ga", 0.3333, 1.0, 0.4205], ["Ga", 0.1667, 0.1667, 0.4205], ["Ga", 0.3333, 0.5, 0.4205], ["Ga", 0.5, 0.8333, 0.4205], ["Ga", 0.5, 0.3333, 0.4205], ["Ga", 0.6667, 0.6667, 0.4205], ["Ga", 0.8333, 1.0, 0.4205], ["Ga", 0.6667, 0.1667, 0.4205], ["Ga", 0.8333, 0.5, 0.4205], ["Ga", 0.0, 0.8333, 0.4205], ["Ga", 1.0, 0.3333, 0.4205], ["N", 0.0, 0.5, 0.4072], ["N", 0.1667, 0.8333, 0.4072], ["N", 0.0, 0.0, 0.4072], ["N", 0.1667, 0.3333, 0.4072], ["N", 0.3333, 0.6667, 0.4072], ["N", 0.3333, 0.1667, 0.4072], ["N", 0.5, 0.5, 0.4072], ["N", 0.6667, 0.8333, 0.4072], ["N", 0.5, 0.0, 0.4072], ["N", 0.6667, 0.3333, 0.4072], ["N", 0.8333, 0.6667, 0.4072], ["N", 0.8333, 0.1667, 0.4072], ["Ga", 0.0, 0.5, 0.3666], ["Ga", 0.1667, 0.8333, 0.3666], ["Ga", 0.0, 0.0, 0.3666], ["Ga", 0.1667, 0.3333, 0.3666], ["Ga", 0.3333, 0.6667, 0.3666], ["Ga", 0.3333, 0.1667, 0.3666], ["Ga", 0.5, 0.5, 0.3666], ["Ga", 0.6667, 0.8333, 0.3666], ["Ga", 0.5, 0.0, 0.3666], ["Ga", 0.6667, 0.3333, 0.3666], ["Ga", 0.8333, 0.6667, 0.3666], ["Ga", 0.8333, 0.1667, 0.3666], ["N", 0.1667, 0.6667, 0.3533], ["N", 0.3333, 1.0, 0.3533], ["N", 0.1667, 0.1667, 0.3533], ["N", 0.3333, 0.5, 0.3533], ["N", 0.5, 0.8333, 0.3533], ["N", 0.5, 0.3333, 0.3533], ["N", 0.6667, 0.6667, 0.3533], ["N", 0.8333, 1.0, 0.3533], ["N", 0.6667, 0.1667, 0.3533], ["N", 0.8333, 0.5, 0.3533], ["N", 0.0, 0.8333, 0.3533], ["N", 1.0, 0.3333, 0.3533], ["H", 0.3333, 1.0, 0.3321], ["H", 0.1667, 0.1667, 0.3321], ["H", 0.3333, 0.5, 0.3321], ["H", 0.5, 0.8333, 0.3321], ["H", 0.6667, 0.6667, 0.3321], ["H", 0.6667, 0.1667, 0.3321], ["H", 0.8333, 0.5, 0.3321], ["H", 0.0, 0.8333, 0.3321], ["H", 1.0, 0.3333, 0.3321], ["Ga", 0.0201, 0.5047, 0.9987], ["Ga", 0.156, 0.8273, 0.9959], ["Ga", 0.0068, 0.0099, 0.0002], ["Ga", 0.17, 0.3357, 0.0057], ["Ga", 0.3502, 0.6937, 0.9984], ["Ga", 0.343, 0.1658, 0.9993], ["Ga", 0.5011, 0.5009, 0.9975], ["Ga", 0.6787, 0.8376, 0.998], ["Ga", 0.4857, 0.9764, 1.0], ["Ga", 0.667, 0.3352, 0.9972], ["Ga", 0.8398, 0.6739, 0.0063], ["Ga", 0.8214, 0.1614, 0.9976], ["N", 0.1748, 0.6732, 0.0134], ["N", 0.3267, 0.9924, 0.0127], ["N", 0.1787, 0.1734, 0.0138], ["N", 0.3361, 0.5101, 0.0111], ["N", 0.5182, 0.8351, 0.0162], ["N", 0.5041, 0.3376, 0.0126], ["N", 0.6676, 0.665, 0.0129], ["N", 0.8391, 0.0068, 0.013], ["N", 0.656, 0.1626, 0.0115], ["N", 0.8434, 0.5033, 0.0111], ["N", 0.0025, 0.8425, 0.0145], ["N", 0.9965, 0.3279, 0.0122], ["Ga", 0.1684, 0.6687, 0.0533], ["Ga", 0.332, 0.9982, 0.053], ["Ga", 0.1686, 0.1662, 0.0544], ["Ga", 0.3358, 0.5041, 0.0533], ["Ga", 0.5024, 0.8338, 0.0549], ["Ga", 0.5005, 0.3339, 0.053], ["Ga", 0.665, 0.6671, 0.0538], ["Ga", 0.8332, 0.0006, 0.0532], ["Ga", 0.6641, 0.1653, 0.0526], ["Ga", 0.8343, 0.4987, 0.0534], ["Ga", 0.0028, 0.8363, 0.0546], ["Ga", 0.9974, 0.3319, 0.0538], ["N", 0.0, 0.5, 0.0672], ["N", 0.1667, 0.8333, 0.0672], ["N", 0.0, 0.0, 0.0672], ["N", 0.1667, 0.3333, 0.0672], ["N", 0.3333, 0.6667, 0.0672], ["N", 0.3333, 0.1667, 0.0672], ["N", 0.5, 0.5, 0.0672], ["N", 0.6667, 0.8333, 0.0672], ["N", 0.5, 0.0, 0.0672], ["N", 0.6667, 0.3333, 0.0672], ["N", 0.8333, 0.6667, 0.0672], ["N", 0.8333, 0.1667, 0.0672], ["Ga", 0.0, 0.5, 0.1078], ["Ga", 0.1667, 0.8333, 0.1078], ["Ga", 0.0, 0.0, 0.1078], ["Ga", 0.1667, 0.3333, 0.1078], ["Ga", 0.3333, 0.6667, 0.1078], ["Ga", 0.3333, 0.1667, 0.1078], ["Ga", 0.5, 0.5, 0.1078], ["Ga", 0.6667, 0.8333, 0.1078], ["Ga", 0.5, 0.0, 0.1078], ["Ga", 0.6667, 0.3333, 0.1078], ["Ga", 0.8333, 0.6667, 0.1078], ["Ga", 0.8333, 0.1667, 0.1078], ["N", 0.1667, 0.6667, 0.1211], ["N", 0.3333, 1.0, 0.1211], ["N", 0.1667, 0.1667, 0.1211], ["N", 0.3333, 0.5, 0.1211], ["N", 0.5, 0.8333, 0.1211], ["N", 0.5, 0.3333, 0.1211], ["N", 0.6667, 0.6667, 0.1211], ["N", 0.8333, 1.0, 0.1211], ["N", 0.6667, 0.1667, 0.1211], ["N", 0.8333, 0.5, 0.1211], ["N", 0.0, 0.8333, 0.1211], ["N", 1.0, 0.3333, 0.1211], ["Ga", 0.1667, 0.6667, 0.1617], ["Ga", 0.3333, 1.0, 0.1617], ["Ga", 0.1667, 0.1667, 0.1617], ["Ga", 0.3333, 0.5, 0.1617], ["Ga", 0.5, 0.8333, 0.1617], ["Ga", 0.5, 0.3333, 0.1617], ["Ga", 0.6667, 0.6667, 0.1617], ["Ga", 0.8333, 1.0, 0.1617], ["Ga", 0.6667, 0.1667, 0.1617], ["Ga", 0.8333, 0.5, 0.1617], ["Ga", 0.0, 0.8333, 0.1617], ["Ga", 1.0, 0.3333, 0.1617], ["N", 0.0, 0.5, 0.1749], ["N", 0.1667, 0.8333, 0.1749], ["N", 0.0, 0.0, 0.1749], ["N", 0.1667, 0.3333, 0.1749], ["N", 0.3333, 0.6667, 0.1749], ["N", 0.3333, 0.1667, 0.1749], ["N", 0.5, 0.5, 0.1749], ["N", 0.6667, 0.8333, 0.1749], ["N", 0.5, 0.0, 0.1749], ["N", 0.6667, 0.3333, 0.1749], ["N", 0.8333, 0.6667, 0.1749], ["N", 0.8333, 0.1667, 0.1749], ["Ga", 0.0, 0.5, 0.2155], ["Ga", 0.1667, 0.8333, 0.2155], ["Ga", 0.0, 0.0, 0.2155], ["Ga", 0.1667, 0.3333, 0.2155], ["Ga", 0.3333, 0.6667, 0.2155], ["Ga", 0.3333, 0.1667, 0.2155], ["Ga", 0.5, 0.5, 0.2155], ["Ga", 0.6667, 0.8333, 0.2155], ["Ga", 0.5, 0.0, 0.2155], ["Ga", 0.6667, 0.3333, 0.2155], ["Ga", 0.8333, 0.6667, 0.2155], ["Ga", 0.8333, 0.1667, 0.2155], ["N", 0.1667, 0.6667, 0.2288], ["N", 0.3333, 1.0, 0.2288], ["N", 0.1667, 0.1667, 0.2288], ["N", 0.3333, 0.5, 0.2288], ["N", 0.5, 0.8333, 0.2288], ["N", 0.5, 0.3333, 0.2288], ["N", 0.6667, 0.6667, 0.2288], ["N", 0.8333, 1.0, 0.2288], ["N", 0.6667, 0.1667, 0.2288], ["N", 0.8333, 0.5, 0.2288], ["N", 0.0, 0.8333, 0.2288], ["N", 1.0, 0.3333, 0.2288], ["H", 0.3333, 1.0, 0.25], ["H", 0.1667, 0.1667, 0.25], ["H", 0.3333, 0.5, 0.25], ["H", 0.5, 0.8333, 0.25], ["H", 0.6667, 0.6667, 0.25], ["H", 0.6667, 0.1667, 0.25], ["H", 0.8333, 0.5, 0.25], ["H", 0.0, 0.8333, 0.25], ["H", 1.0, 0.3333, 0.25], ["O", 0.9855, 0.9445, 0.9063], ["Ho", 0.4021, 0.018, 0.8762], ["Ho", 0.4908, 0.3327, 0.9329], ["O", 0.4644, 0.681, 0.7502], ["Ho", 0.8872, 0.5615, 0.9475], ["O", 0.2351, 0.5971, 0.9036], ["O", 0.4888, 0.4983, 0.9597], ["Ho", 0.1374, 0.8638, 0.8266], ["O", 0.2782, 0.6176, 0.6199], ["O", 0.7339, 0.8159, 0.7951], ["O", 0.0552, 0.2375, 0.7976], ["O", 0.2789, 0.8198, 0.8559], ["Ho", 0.8968, 0.0244, 0.8078], ["O", 0.9115, 0.404, 0.8564], ["Ho", 0.506, 0.518, 0.8586], ["N", 0.93, 0.7996, 0.7242], ["O", 0.4433, 0.6211, 0.8273], ["Ho", 0.934, 0.301, 0.7663], ["Zr", 0.7103, 0.9227, 0.8733], ["O", 0.6561, 0.3337, 0.6199], ["O", 0.7728, 0.1328, 0.9602], ["O", 0.6826, 0.3694, 0.9596], ["Ho", 0.8452, 0.3195, 0.8956], ["Ho", 0.8826, 0.044, 0.9363], ["O", 0.1607, 0.9872, 0.6833], ["N", 0.2407, 0.8156, 0.7419], ["Ho", 0.304, 0.4522, 0.6482], ["Ho", 0.6238, 0.4702, 0.6474], ["O", 0.5359, 0.2274, 0.7384], ["O", 0.0486, 0.9669, 0.799], ["O", 0.2908, 0.8568, 0.7985], ["Ho", 0.5625, 0.034, 0.9374], ["Zr", 0.1581, 0.6755, 0.7772], ["O", 0.4637, 0.4792, 0.9049], ["O", 0.8969, 0.0235, 0.8529], ["N", 0.4581, 0.7486, 0.6729], ["Ho", 0.1155, 0.1269, 0.874], ["O", 0.1381, 0.4879, 0.762], ["O", 0.7384, 0.4366, 0.6878], ["O", 0.8774, 0.3245, 0.7262], ["O", 0.1495, 0.8491, 0.6244], ["Ho", 0.2272, 0.7212, 0.9387], ["O", 0.3972, 0.1578, 0.788], ["O", 0.9825, 0.2313, 0.9065], ["O", 0.9458, 0.5467, 0.9059], ["N", 0.3876, 0.305, 0.6601], ["O", 0.4908, 0.1272, 0.6776], ["Ho", 0.3959, 0.7732, 0.716], ["Ho", 0.1746, 0.0066, 0.9368], ["O", 0.8066, 0.2147, 0.6727], ["Ho", 0.9583, 0.4331, 0.6875], ["N", 0.6739, 0.7294, 0.8787], ["Ho", 0.5653, 0.5995, 0.7934], ["Ho", 0.4244, 0.811, 0.8248], ["Zr", 0.6578, 0.8183, 0.6617], ["O", 0.3669, 0.1555, 0.9616], ["O", 0.2594, 0.2026, 0.9119], ["Ho", 0.964, 0.8275, 0.6478], ["Ho", 0.9685, 0.1734, 0.6483], ["O", 0.0555, 0.5144, 0.9614], ["Ho", 0.8754, 0.7313, 0.8892], ["Ho", 0.7091, 0.58, 0.7133], ["N", 0.2029, 0.2048, 0.734], ["Ho", 0.3088, 0.4491, 0.7417], ["N", 0.1171, 0.6828, 0.6821], ["Ho", 0.8927, 0.7738, 0.7702], ["Ho", 0.2987, 0.7755, 0.6465], ["O", 0.1054, 0.3664, 0.6738], ["Ho", 0.221, 0.4299, 0.8183], ["Ho", 0.234, 0.3998, 0.9047], ["O", 0.5631, 0.9555, 0.857], ["O", 0.5656, 0.954, 0.791], ["Ho", 0.9898, 0.031, 0.7164], ["O", 0.4969, 0.5237, 0.6207], ["N", 0.5601, 0.9726, 0.7293], ["O", 0.6014, 0.1947, 0.9051], ["O", 0.3539, 0.4057, 0.7829], ["N", 0.63, 0.482, 0.8226], ["O", 0.866, 0.9755, 0.6759], ["Ho", 0.5972, 0.3434, 0.7786], ["O", 0.3314, 0.9357, 0.9171], ["O", 0.8266, 0.6534, 0.6222], ["Ho", 0.6008, 0.6796, 0.9282], ["O", 0.6742, 0.9531, 0.9131], ["O", 0.7592, 0.6288, 0.9261], ["N", 0.2432, 0.3635, 0.8606], ["O", 0.9794, 0.6966, 0.8534], ["Ho", 0.648, 0.1602, 0.641], ["Ho", 0.6525, 0.8934, 0.7587], ["N", 0.9915, 0.6732, 0.7919], ["N", 0.0808, 0.7866, 0.9591], ["O", 0.2336, 0.0403, 0.8571], ["O", 0.8258, 0.174, 0.6183], ["O", 0.0043, 0.0052, 0.6231], ["N", 0.4103, 0.8392, 0.9672], ["O", 0.8832, 0.0319, 0.7557], ["O", 0.1492, 0.309, 0.6199], ["O", 0.4791, 0.4614, 0.7168], ["O", 0.175, 0.5955, 0.8207], ["Ho", 0.1144, 0.6044, 0.8671], ["O", 0.6961, 0.576, 0.7607], ["Ho", 0.6601, 0.182, 0.7092], ["Ho", 0.3219, 0.0877, 0.6492], ["Ho", 0.3912, 0.247, 0.7058], ["O", 0.0427, 0.0581, 0.9636], ["O", 0.7168, 0.8385, 0.9612], ["Zr", 0.1174, 0.8189, 0.7095], ["Ho", 0.4287, 0.0046, 0.7646], ["Ho", 0.8469, 0.504, 0.8233], ["N", 0.4469, 0.99, 0.624], ["Ho", 0.2146, 0.1715, 0.7788], ["O", 0.6767, 0.8501, 0.622], ["O", 0.7074, 0.6738, 0.6723], ["O", 0.7876, 0.3411, 0.7895]]}, "definitions": "The barrier for holes is the channel's valence edge less the insulator's, and that for electrons is the insulator's conduction edge less the channel's. By our own rule, the glass's valence edge passes over one filled level for every 20 anions, which in oxides usually puts it 0.2 to 0.7 eV under the highest, and with nitrogen can put it further. Its conduction edge passes over up to as many empty levels that are spread over fewer than ten atoms.", "run_times": ["r²SCAN and HSE06 on the channel's crystal in our DFT code (4 atoms): 11 s on 16 vCPUs (Intel Xeon).", "melt, quench and vibrations of the glass with PET-MAD, 6 runs (99 atoms): 1,332 to 1,578 s each on 4 vCPUs (AMD EPYC).", "r²SCAN relaxation of the glass in our DFT code, 6 runs (99 atoms): 191 to 826 s each on 16 vCPUs (Intel Xeon).", "levels of the glass in our DFT code, once with HSE06 and twice with dielectric-dependent PBE0, 6 runs (99 atoms): 366 to 598 s each on 16 vCPUs (Intel Xeon).", "melt and quench of the insulator on the channel with PET-MAD, 10 runs (282 atoms): 505 to 1,393 s each on 16 vCPUs (AMD EPYC, Intel Xeon).", "r²SCAN relaxation of the stack in our DFT code, 10 runs (372 atoms): 559 to 1,793 s each on 16 vCPUs (Intel Xeon)."]}